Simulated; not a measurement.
{"formula": "Y5Pd2Zn", "space_group": "I4/mcm", "property": "magnetic ground state among collinear orders", "method": {"name": "r²SCAN", "program": "dft", "known_error": "On metals with no moment on V to Ni or in an f shell in our tests, it told rightly whether a magnet has a net moment or is an antiferromagnet in 4 of 7, gave moments to 7 of 18 that have no magnetic order, and made weak magnets' moments several times too large. Its competing phases and elements may have used any of our builds. Put on one zero, their energies agreed within 0.13 meV per atom in nine of ten, but about one magnetic run in fifty ended in another state."}, "notes": ["The moments are spins alone, and a site's is that within a sphere whose radius is about 0.4 of its atom's shortest bond.", "A label such as Y1 counts that element's sites, in the structure's order.", "The polarisation is averaged over about 0.1 eV."], "caution": "Some of these results are doubtful; see the notes after them.", "structure": {"cell": {"a": 7.783, "c": 13.276}, "sites": [["Y", "4c", 0, 0, 0], ["Y", "16l", 0.1611, 0.6611, 0.1433], ["Pd", "8h", 0.3667, 0.8667, 0], ["Zn", "4a", 0, 0, 0.25]], "relaxed_in": "r²SCAN", "starting_structure": "a calculated one from the Alexandria database"}, "values": {"magnetic_order": "ferromagnetic", "kind_of_order_is_decided_in_this_method": false, "net_moment_μB_per_formula_unit": 0.7, "magnetisation_T": 0.041, "site_moments_μB": {"Y1": 0.05, "Y2": 0.05, "Zn": 0.04}, "spin_polarisation_at_fermi_level_percent": 2, "list_of_orders": [{"order": "parallel spins", "energy_meV_per_magnetic_atom": 0}, {"order": "no moments", "energy_meV_per_magnetic_atom": 4.9}]}, "ground_state": {"method": "r²SCAN", "program": "dft", "energy_above_hull_meV_per_atom": 32}, "notes_on_the_results": {"notes": ["By their coarse meshes of k-points, the list's energies can be several meV off.", "The magnetic order is undecided, since the lowest states are too close to rank with confidence. One of them has no moments, and the values are for another. DFT often gives a metal weak moments that the real one lacks, so this one's may not be real.", "This is the lowest state found from eight collinear starts. The list's distances and energies, per Y or Zn atom, are from rougher runs with fewer k-points, on the structure relaxed from parallel spins. With the two compared states relaxed and with the full k-points, the best other state lies 4.0 meV per Y or Zn atom higher."]}}